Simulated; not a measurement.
{"formula": "BaCu3", "space_group": "R-3m", "property": "Bader charges", "method": {"name": "r²SCAN, with Bader's analysis of the density", "program": "our DFT code", "known_error": "In our tests on over 100 crystals, our DFT code's and VASP's mean charges of an element differed by 0.01 e in the median, and by about 0.3 e at most, in perchlorates, where our DFT code's match a calculation with all the electrons."}, "notes": ["Sites are numbered by element in the order of the structure's list, and are given only where an element's atoms differ by 0.05 e or more.", "A Bader charge is not an oxidation state: in a salt it's usually smaller, and in an alloy it also counts how the atoms share the space.", "Our own script averages the atoms' charges, and gives any maximum of the density on a bond between two like atoms of a non-metal or metalloid to those atoms.", "Electrons between the atoms, as in an electride, count as an atom's unless the density has a maximum there."], "values": {"mean_charges_e": {"Ba": 1.16, "Cu": -0.39}, "charges_of_unlike_sites_e": {"Cu1": -0.33, "Cu2": -0.41}, "mean_basin_volumes_Å3": {"Ba": 29.6, "Cu": 18.6}}, "structure": {"cell": {"a": 4.234, "c": 16.499}, "sites": [["Ba", "3a", 0, 0, 0], ["Cu", "3b", 0, 0, 0.5], ["Cu", "6c", 0, 0, 0.1867]], "relaxed_in": "r²SCAN", "starting_structure": "a calculated one from the Alexandria database"}, "ground_state": {"method": "r²SCAN", "program": "our DFT code", "energy_above_hull_meV_per_atom": 0, "magnetic_order": "none"}, "run_times": {"this_property": ["Our DFT code, r²SCAN single point with Bader charges (4 atoms, 2,560 k-points): 18 s on 4 vCPUs (AMD EPYC)."]}}